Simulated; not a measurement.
{"formula": "Ta2Ru2SbAs", "space_group": "Pm", "property": "relaxed structure and formation energy", "method": {"name": "r²SCAN", "program": "dft", "known_error": "On compounds other than oxides and halides in our tests, it missed measured formation enthalpies by 0.06 eV per atom and volumes by 1.6% on average. Its competing phases and elements may have used any of our builds. Put on one zero, their energies agreed within 0.13 meV per atom in nine of ten, but about one magnetic run in fifty ended in another state."}, "notes": ["A learned potential took the relaxation's first steps, and DFT finished it. No distortion of lower symmetry was looked for, except any that an order of spins or orbitals brings, so the crystal may be unstable against one.", "The values with spin–orbit coupling rest on a further run, with no atom moved. All the others leave it out.", "The hull is built from a list of measured and predicted phases of these elements, in the same method. Most of those were relaxed by a learned potential and then loosely by DFT, which in a few left the potential's cell as it was.", "In our tests the cohesive energies of 22 transition metals missed by 0.4 eV per atom on average, and a compound carries its elements' errors in proportion.", "A label such as Ta1 counts that element's sites, in the structure's order.", "Our list of phases has no other structure of this formula, so none was compared."], "caution": "Some of these results are doubtful; see the notes after them.", "values": {"formation_energy_eV_per_atom": -0.475, "energy_above_hull_meV_per_atom": 19, "cohesive_energy_eV_per_atom": 6.13, "band_gap_eV": 0.79, "gap_is_direct": false, "least_direct_gap_eV": 1.21, "density_g_per_cm3": 11.42, "volume_Å3_per_atom": 18.44, "magnetic_order": "none", "formation_energy_with_spin_orbit_eV_per_atom": -0.472, "band_gap_with_spin_orbit_eV": 0.79, "least_direct_gap_with_spin_orbit_eV": 1.2, "dimensions_of_bonding": 3, "is_polar": true, "nearest_neighbours_Å": {"Ta–Ru": 2.54, "Ru–As": 2.57, "Ru–Sb": 2.63}, "neighbours": {"Ta1": "4 Ru (2 at 2.56 and 2 at 2.60 Å), 5 As (1 at 2.98, 2 at 3.01 and 2 at 3.02 Å) and 1 Sb at 3.06 Å", "Ta2 and Ta8": "4 Ru at 2.59 to 2.67 Å, 2 As at 2.99 to 3.06 Å and 4 Sb at 3.01 to 3.07 Å", "Ta3 and Ta5": "4 Ru at 2.58 to 2.75 Å, 3 As at 2.97 to 3.00 Å and 3 Sb at 3.05 to 3.09 Å", "Ta4 and Ta6": "4 Ru at 2.54 to 2.69 Å, 2 Sb at 3.00 to 3.03 Å and 4 As at 3.00 to 3.03 Å", "Ta7": "4 Ru (1 at 2.62, 1 at 2.63 and 2 at 2.65 Å), 1 As at 2.99 Å and 5 Sb (2 at 3.03, 2 at 3.04 and 1 at 3.10 Å)", "Ru1, Ru4 and Ru6": "4 Ta at 2.54 to 2.63 Å, 3 As at 2.57 to 2.61 Å and 1 Sb at 2.65 to 2.68 Å", "Ru2": "4 Sb (3 at 2.63 and 1 at 2.64 Å) and 4 Ta (2 at 2.65, 1 at 2.67 and 1 at 2.70 Å)", "Ru3, Ru7 and Ru8": "4 Ta at 2.58 to 2.69 Å, 2 As at 2.57 to 2.59 Å and 2 Sb at 2.65 to 2.66 Å", "Ru5": "1 As at 2.58 Å, 4 Ta (1 at 2.60, 2 at 2.61 and 1 at 2.75 Å) and 3 Sb (2 at 2.64 and 1 at 2.65 Å)", "Sb1, Sb2, Sb3 and Sb4": "4 Ru at 2.63 to 2.68 Å and 6 Ta at 3.00 to 3.10 Å", "As1, As2, As3 and As4": "4 Ru at 2.57 to 2.61 Å and 6 Ta at 2.97 to 3.06 Å"}, "lowest_mixture_of_other_formulas": [{"formula": "TaRuAs", "space_group": "F-43m", "share_of_atoms": 0.5, "formation_energy_eV_per_atom": -0.523, "structure_is_by_analogy": true}, {"formula": "TaRuSb", "space_group": "F-43m", "share_of_atoms": 0.5, "formation_energy_eV_per_atom": -0.465, "structure_is_from": "the Materials Project"}], "energy_above_that_mixture_meV_per_atom": 19}, "structure": {"cell": {"a": 10.475, "b": 4.275, "c": 10.482, "beta": 109.49}, "sites": [["Ta", "1a", 0, 0, 0], ["Ta", "1a", 0.2437, 0, 0.7519], ["Ta", "1a", 0.4946, 0, 0.4895], ["Ta", "1a", 0.7492, 0, 0.247], ["Ta", "1b", 0.1216, 0.5, 0.366], ["Ta", "1b", 0.3695, 0.5, 0.1231], ["Ta", "1b", 0.6265, 0.5, 0.8766], ["Ta", "1b", 0.8697, 0.5, 0.6217], ["Ru", "1a", 0.2438, 0, 0.9994], ["Ru", "1a", 0.4974, 0, 0.7479], ["Ru", "1a", 0.7413, 0, 0.4917], ["Ru", "1a", 0.9991, 0, 0.2436], ["Ru", "1b", 0.1198, 0.5, 0.6276], ["Ru", "1b", 0.3698, 0.5, 0.3651], ["Ru", "1b", 0.6278, 0.5, 0.1274], ["Ru", "1b", 0.8774, 0.5, 0.8773], ["Sb", "1a", 0.4972, 0, 0.9994], ["Sb", "1a", 0.7478, 0, 0.747], ["Sb", "1a", 0.9968, 0, 0.496], ["Sb", "1b", 0.3705, 0.5, 0.6207], ["As", "1a", 0.2466, 0, 0.2459], ["As", "1b", 0.1219, 0.5, 0.8748], ["As", "1b", 0.6211, 0.5, 0.3702], ["As", "1b", 0.8739, 0.5, 0.1229]], "relaxed_in": "r²SCAN", "before_relaxation": {"source": "a calculated one from the Open Quantum Materials Database", "space_group": "Pm", "cell": {"a": 10.533, "b": 4.298, "c": 10.542, "beta": 109.5}, "sites": [["Ta", "1a", 0, 0, 0], ["Ta", "1a", 0.2441, 0, 0.7515], ["Ta", "1a", 0.495, 0, 0.4897], ["Ta", "1a", 0.7489, 0, 0.2471], ["Ta", "1b", 0.1216, 0.5, 0.3658], ["Ta", "1b", 0.3693, 0.5, 0.1229], ["Ta", "1b", 0.6266, 0.5, 0.8767], ["Ta", "1b", 0.8703, 0.5, 0.6219], ["Ru", "1a", 0.2436, 0, 0.9992], ["Ru", "1a", 0.4978, 0, 0.7481], ["Ru", "1a", 0.7419, 0, 0.492], ["Ru", "1a", 0.9988, 0, 0.2433], ["Ru", "1b", 0.1203, 0.5, 0.6272], ["Ru", "1b", 0.37, 0.5, 0.3652], ["Ru", "1b", 0.6272, 0.5, 0.1275], ["Ru", "1b", 0.8776, 0.5, 0.8775], ["Sb", "1a", 0.4968, 0, 0.9992], ["Sb", "1a", 0.7482, 0, 0.7472], ["Sb", "1a", 0.997, 0, 0.4957], ["Sb", "1b", 0.3709, 0.5, 0.6205], ["As", "1a", 0.2466, 0, 0.2461], ["As", "1b", 0.122, 0.5, 0.8743], ["As", "1b", 0.6215, 0.5, 0.3707], ["As", "1b", 0.8733, 0.5, 0.1228]]}}, "notes_on_the_results": {"notes": ["Through its 1 to 5 As, each Ta shares faces with 0 to 2 Ru, edges with 0 to 8 Ta and 0 to 4 Ru, and corners with 5 to 12 Ta (Ta–As–Ta 90 to 180°) and 4 to 10 Ru. Through their 1 to 3 As, Ru1 and Ru3 to Ru8 each share a face with 0 to 1 Ta, edges with 0 to 3 Ta, and corners with 6 to 9 Ta and 3 to 9 Ru (Ru–As–Ru 108 to 111°). That count leaves out Sb.", "The formation energy is relative to bcc Ta, hcp Ru, rhombohedral Sb and black As (not its usual form).", "No moments survive from a start with parallel spins.", "The band gap is indirect, from the zone-boundary point k = (0.5, 0.5, −0.5) to the zone-boundary point k = (0, 0.5, 0). The least direct gap lies at Γ. Here k is in the reciprocal axes of the conventional cell.", "Without spin–orbit coupling, a narrow gap in r²SCAN of a compound of Sb, Te, Hg or Tl can be too wide as well as too narrow."]}, "run_times": {"relaxation_and_ground_state": ["The learned potential PET-MAD, first guess at the structure, which DFT may not use (24 atoms): 38 s on 4 vCPUs (AMD EPYC).", "r²SCAN single point, 3 runs (24 atoms): from 19 s (128 k-points) to 43 s (84 k-points) on 16 vCPUs, summing to 1.7 min.", "r²SCAN single point (24 atoms, 24 k-points): 48 s on 4 vCPUs (Intel Xeon).", "r²SCAN relaxation (24 atoms, 48 k-points, 6 steps): 46 s on 16 vCPUs (Intel Xeon).", "r²SCAN single point with band energies, 3 runs (24 atoms, 60 k-points): from 15 s (bands at 15 k-points) to 38 s (bands at 116 k-points) on 16 vCPUs (AMD EPYC), summing to 76 s.", "r²SCAN+SOC single point with band energies (24 atoms, 24 k-points, bands at 12 k-points): 36 s on 16 vCPUs (AMD EPYC).", "Together these used 75 vCPU-minutes."]}}